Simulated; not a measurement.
{"formula": "BeO", "space_group": "P6_3mc", "property": "barrier to an ion's migration", "of": {"ion": "Be", "charge": 2, "mechanism": "vacancy", "path": "the easiest"}, "method": {"name": "r²SCAN in a supercell, on paths from nudged elastic bands in the learned potential PET-MAD", "program": "The DFT code, with UPET 0.3.1 and ASE 3.30 for the paths", "known_error": "For doubly charged ions in crystals without moments we have compared only four barriers with measurements, which plain r²SCAN missed by 0.1 to 0.3 eV, three of them too low."}, "notes": ["The barrier is the least energy, above the lowest form of one isolated vacancy, at which the hops that were found join into an endless path. The energy to make the vacancy, its binding to other defects, and zero-point motion are left out.", "The potential's own values and the size corrections come from structures that the learned potential PET-MAD relaxed and DFT didn't. The potential was trained on r²SCAN, and has no notion of charge.", "Each energy has its own size correction, for the strain between the defect and its periodic copies, which the potential finds in a cell of 216 atoms. By a sum over point charges, the charge's interaction with its copies makes the barrier too high by about 0.6 eV divided by the static permittivity, which wasn't calculated.", "The limiting hop is that of DFT's path, and needn't be the one that sets the potential's own barrier.", "Fixed settings of the search for hops, unless a run says otherwise: BFGS relaxes the defect's forms to 0.015 eV/Å or for 150 steps, whichever comes first. A band starts with 5 to 9 images between its ends, and has springs of 1 eV/Å² and the improved tangent. FIRE moves it to 0.3 eV/Å or for 25 steps, and then, with its top image climbing and looser limits for the others, to 0.04 eV/Å or for 80 steps. A band that passes a resting place is split there. A top image that hasn't settled is then moved on its own, by BFGS. A hop is given up if its ends relax to other places, if over 0.12 eV/Å is left on its top image, or if an atom jumps over 2.2 Å between images. In a larger cell BFGS relaxes each form and saddle to 0.01 eV/Å or for 110 steps, with a saddle kept from moving along its band. Any band still running 120 minutes into the search is stopped, and so is any relaxation at 180 minutes.", "Fixed settings of DFT's correction of a hop: it takes up to 10 quasi-Newton steps, which start from the potential's force constants and move no atom over 0.2 Å. They end once the next is predicted to change the energy by under 0.02 eV, or 0.06 after the last that is allowed, and that change is added. A saddle whose first forces reach 0.15 eV/Å (rms) is also tested by a step off it, if any step is left.", "The remaining notes are on the crystal's structure and ground state.", "The gap in r²SCAN is typically 20 to 30% too narrow, by our tests."], "caution": "Some of these results are doubtful; see the notes after them.", "structure": {"cell": {"a": 2.69, "c": 4.37}, "sites": [["Be", "2b", "1/3", "2/3", 0], ["O", "2b", "1/3", "2/3", 0.3777]], "relaxed_in": "r²SCAN", "starting_structure": "a measured one from the Crystallography Open Database"}, "values": {"barrier_eV": 1.39, "path_crosses_the_crystal": "in all three directions", "hops_calculated_in_DFT": [{"between": "two Be sites", "length_Å": 2.68, "saddle_above_the_lowest_form_eV": 1.39}, {"between": "two Be sites", "length_Å": 2.69, "direction": "along a", "saddle_above_the_lowest_form_eV": 1.81}], "neighbours_of_the_moving_ion": {"at_the_limiting_saddle": "2 O at 1.45 to 1.52 Å", "nearest_other_atom_there": "O at 2.19 Å", "nearest_O_there_had_they_not_moved": "1.24 to 1.45 Å", "nearest_O_when_it_is_on_its_lattice_site": "4 at 1.64 Å"}, "size_correction_in_the_barrier_eV": -0.26, "by_the_learned_potential_alone": {"barrier_eV": 1.63, "energies_along_the_limiting_hop_without_size_correction_eV": [0.0, 0.83, 1.99, 1.36, 0.66, 0.47, 0.0], "limiting_hop_bows_by_Å": 0.4}}, "ground_state": {"method": "r²SCAN", "program": "dft", "energy_above_hull_meV_per_atom": 0, "magnetic_order": "none"}, "notes_on_the_results": {"notes": ["The supercell has 72 atoms and repeats every 8.1 Å, with the crystal's lattice held. The vacancy is made by removing Be²⁺, against a uniform background charge, so no polaron goes with it.", "On the potential's vacancy and saddle, r²SCAN found forces of 0.50 eV/Å (rms). Relaxing them in r²SCAN moved atoms by up to 0.14 Å. That took 2 steps for the vacancy and 2 steps for the saddle.", "In the supercell the potential has 1.62 eV for the saddle that limits its own easiest path, and on the same structures, with no atom moved, a second potential, PET-OMat, has 1.41 eV.", "The search follows a limited number of forms and hops, and can miss a lower path. Of 3 candidate hops, 2 were followed to a saddle."]}, "run_times": {"this_property": ["The learned potential PET-MAD, relaxations and nudged elastic bands for a vacancy's hops (71 atoms, at least 2 paths, minima and saddles relaxed again with 215 atoms): 4.8 min on 16 vCPUs (AMD EPYC).", "The learned potential PET-MAD, finite-difference Hessian to precondition DFT's steps, 3 runs (71 atoms): 47 to 57 s each on 4 vCPUs (Intel Xeon), summing to 2.5 min.", "r²SCAN single point, 13 runs (71 atoms, 1 k-point, charged cell): 8 to 12 s each on 4 vCPUs (AMD EPYC), summing to 2.1 min.", "Together these used 96 vCPU-minutes."]}}